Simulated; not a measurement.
{"step": "CH2NH* → CHNH* + H*", "face": "Mo₅Si₃(110)", "about": "Part of a network of reactions for the thermal atomic layer deposition of Mo5Si3 on itself. The slab was cut from the crystal at rev-vdW-DF2's lattice (a = 9.661, c = 4.905 Å), and is 6.8 Å thick, with its lowest 39% of atoms held and Si outermost. In rev-vdW-DF2 it had the lowest surface energy of 18 endings of 3 low-index faces that aren't polar, each in its smallest cell, at chemical potentials midway between those of the film's equilibria with its two neighbouring solids. In rev-vdW-DF2's tests of this slab with Cl, CO and an adatom, a finer k-mesh than the energies' moved an energy of adsorption by up to 0.01 eV (0.7%), a wider cell (where the site was the same) by 0.010 eV (0.5%), and more held layers by 0.11 eV (5.8%), where the percentages are of those energies' mean size.", "method": "Plane-wave PAW DFT in our DFT code. rev-vdW-DF2 made the structures and vibrations, from starts that learned potentials proposed, and r²SCAN+rVV10, optB88-vdW and RPBE are single points on those structures. optB88-vdW is close kin to rev-vdW-DF2, so their agreement shows little, and RPBE has no dispersion, so it binds large fragments too weakly. A star marks what is adsorbed. Each fragment is alone in its cell on a clean face, where a film that grows is crowded and rough. Energies are electronic, with no zero-point energy unless they say so. The slab is Mo30Si24, with its lowest 21 atoms held, in a cell of 1.01 nm² by 22.5 Å, with a dipole correction. Its k-mesh is 2×2 shifted for structures and 3×3 for energies, which are extrapolated from a Gaussian smearing of 0.2 eV. Each energy had a search for lower electronic states. rev-vdW-DF2's also tested for a magnet, and the other methods have spin only where it found one. Wavenumbers are with the slab held still, so by the reduced mass the stretch of a bond to one of its atoms is too low, by up to about half where that atom is much the lighter. Reactants and products are each at their lowest found, and apart, from runs that aren't among those timed here. Free molecules and solids were relaxed in rev-vdW-DF2 too, in cells and meshes of their own, and each method has one cutoff for them and the slab. Atoms count as bonded within 1.22 times the sum of their covalent radii plus 0.1 Å, and hollows of different stacking aren't told apart.", "search": "The learned potential PET-MAD began 18 scans and 40 guesses with the bonds half made, and refined the lowest, which it also tried at 24 other places. Another learned potential climbed from 32 copies of the lowest tops. DFT tried 4 of the lowest paths, and a lower one may exist. Moves between sites and conformers are taken to be faster than the step. One calculator jumped between all these structures, which is the likely cause of any warning on its trajectory's energy.", "known_errors": ["Against 15 barriers of small molecules on Ru, Rh, Ir and NiAl, derived from measurements (three are those of functionals that match molecular beams, one of them RPBE), the mean absolute error was 0.41 eV (46% of the mean size) in rev-vdW-DF2, 0.50 (55%) in r²SCAN+rVV10, 0.35 (39%) in optB88-vdW and 0.16 (18%) in RPBE. On average rev-vdW-DF2 put the 7 from the gas 0.56 eV (77%) too low, the 5 splittings on the surface 0.29 eV (31%) too low and the 3 recombinations 0.28 eV (22%) too high. In rev-vdW-DF2, 29 differences between them of over 0.2 eV (0.87 on average) were 58% off, and 86% had the right sign. So rev-vdW-DF2 missed our pass mark (0.2 eV and 25%, with differences under 50% off and 85% right in sign). RPBE met it. Trends between faces are barely tested. No measured case had a halogen, a precursor or a large ligand, or was on Mo or a silicide.", "A random 162 steps were searched again on PET-MAD alone, about three times as hard and from another seed. In rev-vdW-DF2 its top was over 0.1 eV lower (about 14% of a typical barrier) in 24, and that much higher in 11. Only 10 of the lower ones were converged saddles that lead to the products, and those were at most 0.5 eV lower.", "As a test of the program alone, VASP made r²SCAN+rVV10 single points on the same structures for 1099 steps of smaller fragments without spin. Its barriers differed from our DFT code's by a mean 0.004 eV (0.6% of their mean size), and by at most 0.03."], "outcome": "The top is a saddle that was converged on DFT's forces, with a negative curvature along its mode. DFT relaxations from its two sides gave the structures before and after it. Those could stop at 0.05 eV/Å, so either may be a shelf and no true minimum.", "top_above_the_reactants_eV": {"rev-vdW-DF2": 1.15, "r²SCAN+rVV10": 1.22, "optB88-vdW": 1.21, "RPBE": 1.18, "range": "0.07 eV, 6% of their mean size (0.07 eV without RPBE)"}, "top_above_the_free_molecule_eV": {"rev-vdW-DF2": -1.11, "r²SCAN+rVV10": -1.22, "optB88-vdW": -1.02, "RPBE": -0.2, "range": "1.02 eV, 115% of their mean size (0.20 eV without RPBE)", "signs": "agree"}, "reaction_energy_eV": {"rev-vdW-DF2": 0.19, "r²SCAN+rVV10": 0.2, "optB88-vdW": 0.23, "RPBE": 0.22, "range": "0.04 eV, 19% of their mean size (0.04 eV without RPBE)", "signs": "agree"}, "rates": {"about": "By transition-state theory, at kT/h over the highest in free energy of the top and the two sides, with no tunnelling, diffusion or count of equivalent paths. Where two fragments meet, a constant is per site, and is to be multiplied by both coverages. The adsorbate's atoms vibrate harmonically on a rigid slab, with imaginary modes and those under 50 cm⁻¹ raised to that, which understates the entropy of what is loosely bound.", "°C": [200, 300, 400], "forward": {"rev-vdW-DF2_zero_point_change_to_the_top_eV": -0.15, "rev-vdW-DF2_prefactor_over_the_top_at_300_°C_per_s": "1.2e+13", "log10_rate_constant_per_s": {"rev-vdW-DF2": [2.4, 4.3, 5.7], "r²SCAN+rVV10": [1.7, 3.8, 5.2], "optB88-vdW": [1.8, 3.8, 5.3], "RPBE": [2.1, 4.1, 5.5], "range": [0.7, 0.5, 0.5], "range_without_RPBE": [0.7, 0.5, 0.5]}}, "backward": {"rev-vdW-DF2_zero_point_change_to_the_top_eV": -0.03, "rev-vdW-DF2_prefactor_over_the_top_at_300_°C_per_s": "1.1e+13", "log10_rate_constant_per_s": {"rev-vdW-DF2": [3.0, 4.8, 6.1], "r²SCAN+rVV10": [2.5, 4.4, 5.7], "optB88-vdW": [2.9, 4.7, 6.0], "RPBE": [3.1, 4.9, 6.1], "range": [0.6, 0.5, 0.4], "range_without_RPBE": [0.5, 0.4, 0.4]}}, "from_the_gas": {"about": "Of an ideal gas that is trapped at every collision, and then either leaves or takes this step, on 15 sites a nm².", "collisions_per_site_and_s_at_10_Pa": [15000.0, 14000.0, 13000.0], "log10_chance_per_collision": {"rev-vdW-DF2": [0.0, 0.0, 0.0], "r²SCAN+rVV10": [0.0, 0.0, 0.0], "optB88-vdW": [0.0, 0.0, 0.0], "RPBE": [-2.3, -2.7, -2.9], "range": [2.3, 2.7, 2.9], "range_without_RPBE": [0.0, 0.0, 0.0]}}}, "in_rev-vdW-DF2": {"apart": {"CH2NH*": "C to 1 Si; N to 2 Mo", "CHNH*": "C to 1 Mo and 1 Si; N to 2 Mo", "H*": "H to 2 Mo"}, "along_the_path": {"before": {"eV_against_the_top_on_the_structures_mesh": -0.16, "parting_C1–H3_Å": 1.19, "bonded": "C to 2 Mo; H to 1 Mo; N to 1 Mo and 1 Si"}, "top": {"eV_against_the_top_on_the_structures_mesh": 0.0, "parting_C1–H3_Å": 1.67, "bonded": "C to 2 Mo; H to 1 Mo; N to 1 Mo and 1 Si"}, "after": {"eV_against_the_top_on_the_structures_mesh": -0.17, "parting_C1–H3_Å": 2.57, "bonded": "C to 2 Mo; H to 1 Mo and 1 Si; N to 1 Mo and 1 Si"}}, "at_the_top": {"bonds_to_the_slab_Å": {"C1–Mo(s)": [2.12, 2.27], "H3–Mo(s)": [1.74], "N4–Si(s)": [1.84], "N4–Mo(s)": [2.37]}, "own_bonds_Å": {"C1–H2": 1.1, "C1–N4": 1.39, "N4–H5": 1.03}, "bader_charge_e": -1.11, "bader_charges_e": {"C1": 0.03, "H2": 0.06, "H3": -0.17, "N4": -1.41, "H5": 0.38}, "work_function_eV": {"clean": 4.92, "with_it": 4.42}, "d_band_centre_of_the_bonded_atoms_when_clean_eV": -0.32, "largest_move_of_a_slab_atom_Å": 0.27, "wavenumbers_cm-1": "592i 242 284 395 471 567 667 728 991 1093 1143 1300 1776 3007 3277", "structure_Å": "C1 0.00 0.00 0.79; H2 0.34 -0.13 1.82; H3 -0.19 -1.65 0.87; N4 -1.32 0.42 0.62; H5 -2.00 0.27 1.38; Mo(s) 1.13 0.58 -0.92; Mo(s) -0.82 -1.45 -0.74; Si(s) -1.84 1.37 -0.87"}}, "notes": ["No barrier was sought between the gas and its adsorbed state."], "run_times": ["a search for a fragment's poses with the learned potential PET-MAD (59 atoms): 126 s on 16 vCPUs (AMD EPYC).", "a search for a step's saddles with the learned potential PET-MAD (59 atoms): 730 s on 16 vCPUs (AMD EPYC).", "rev-vdW-DF2 search for a saddle and its ends in our DFT code, with the learned potential PET-MAD choosing the steps, 2 runs (59 atoms): 300 to 472 s each on 16 vCPUs (AMD EPYC).", "rev-vdW-DF2 relaxation of a slab in our DFT code (54 atoms): 20 s on 16 vCPUs (AMD EPYC).", "rev-vdW-DF2 single point on a slab in our DFT code, with a search for lower electronic states, 3 runs (54 to 59 atoms): 14 to 378 s each on 16 vCPUs (AMD EPYC, Intel Xeon).", "r²SCAN+rVV10 single point on a slab in our DFT code, with a search for lower electronic states, 2 runs (54 to 59 atoms): 105 to 136 s each on 16 vCPUs (AMD EPYC, Intel Xeon).", "optB88-vdW single point on a slab in our DFT code, with a search for lower electronic states, 2 runs (54 to 59 atoms): 19 to 29 s each on 16 vCPUs (AMD EPYC).", "RPBE single point on a slab in our DFT code, with a search for lower electronic states, 2 runs (54 to 59 atoms): 16 to 41 s each on 16 vCPUs (AMD EPYC).", "searches for saddles and their ends with a learned potential, and not DFT (59 atoms): 19 s on one shared H100.", "rev-vdW-DF2 force constants of an adsorbate by finite differences in our DFT code (59 atoms): 562 s on 16 vCPUs (Intel Xeon)."]}